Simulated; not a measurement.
{"material": "AgMg(110) on Sr₂TiO₄(001) (K₂NiF₄ structure)", "family": "metal films on oxides and halides", "design": {"metal": "AgMg(110)", "substrate": "Sr2TiO4(001)"}, "interface": "AgMg(110) on Sr₂TiO₄(001) (K₂NiF₄ structure)", "metal_structure": "caesium chloride", "model": "A clean film on a clean face, at 0 K. It is strained to a common cell with at least six of its atoms to a layer, and never to a smaller one or a multiple of that, even where the two lattices match, so it usually meets the face at many different sites. The work of adhesion is the work to part them, or twice the metal's surface energy if that is less. The contact angle follows from it by the Young–Dupré equation.", "method": "r²SCAN+rVV10 with PAW at 450 eV, in the DFT code. The learned potential PET-MAD searched for the face's reconstruction and the film's placing, and DFT relaxed the lowest that it found, with the ceramic's lower half held and the film's outer layers rigid. There is no dipole correction. Each material's crystal and surface energy, and an insulator's band edges, were calculated once beforehand, and aren't among this design's timed runs.", "check_against_measurements": {"summary": "The work of adhesion was compared with published wetting, mostly read at second hand (Harding 1970, Ogino 1973, Li 1992, Gladkikh 2015, and others). Nearly all is of liquid drops, whose works were divided by 0.78, the median ratio of the liquids' measured tensions to the calculated surface energies. On 46 pairs, changes were 0.73 J/m² off, against 0.84 for predicting none, but changes of substrate alone were no better than predicting none, and Fe, Co and Ni on silica came out about 1 J/m² too low. So the least change is supported only for a change of metal. A single contact angle, fitted to all pairs, does better, at 0.60. Pairs that reacted in the laboratory were left out, though some are allowed here, such as Ti on MgO. The angle was not scored, and the height and the barrier are unchecked. Three pairs that were found later, on Y₂O₃ and BaTiO₃, were missed by 0.4 to 0.6 J/m², and leave those figures nearly as they are. Only 16 of the listed crystals were compared, so the rest are unchecked, as are films of Sb, Bi and compounds.", "properties": {"work of adhesion": {"bar": "missed, with an error in a change of 0.73 J/m² where at most 0.45 was allowed, and 73% of signs right where 80% were needed", "least_change_taken_as_resolved": "0.8 J/m²"}}, "failed": {"a work of adhesion's change between two substrates": "an error in a change of 0.68 J/m², against a bar of 0.45 and 0.60 for predicting no change"}}, "warnings": ["A barrier below about 1 eV may be no barrier at all, since r²SCAN's Fermi level stops near its own conduction edge, which lies up to 0.8 eV below HSE06's.", "There is no Hubbard U, and no spin unless the metal is a magnet, so electrons that pass to the oxide's cations are poorly described.", "The film is perfectly ordered, and none of its elements is let gather at a face. Its contact angle is only formal."], "caution": "Some of these results are doubtful; see the notes after them.", "work_of_adhesion_J_per_m2": 1.03, "work_to_part_J_per_m2": 1.03, "work_to_part_before_sides_relax_J_per_m2": 1.55, "work_to_part_by_PET_MAD_J_per_m2": 0.87, "given_back_as_sides_relax_J_per_m2": {"film": 0.36, "ceramic": 0.16}, "contact_angle_degrees": 93, "metal_surface_energy_J_per_m2": 1.09, "ceramic_surface_energy_mean_of_both_faces_J_per_m2": 0.91, "first_layer_above_highest_ceramic_atom_angstrom": 2.61, "first_layer_to_nearest_ceramic_atom": {"Ag–O": {"least_angstrom": 3.01, "mean_angstrom": 3.63, "film_atoms": 6, "film_atoms_near_the_least": 2, "near_means_within_angstrom": 0.35}, "Ag–Sr": {"least_angstrom": 3.24, "mean_angstrom": 3.37, "film_atoms": 6, "film_atoms_near_the_least": 6, "near_means_within_angstrom": 0.35}, "Ag–Ti": {"least_angstrom": 4.85, "mean_angstrom": 5.4, "film_atoms": 6, "film_atoms_near_the_least": 2, "near_means_within_angstrom": 0.35}, "Mg–O": {"least_angstrom": 2.0, "mean_angstrom": 2.64, "film_atoms": 6, "film_atoms_near_the_least": 4, "near_means_within_angstrom": 0.35}, "Mg–Sr": {"least_angstrom": 3.45, "mean_angstrom": 3.46, "film_atoms": 6, "film_atoms_near_the_least": 6, "near_means_within_angstrom": 0.35}, "Mg–Ti": {"least_angstrom": 4.09, "mean_angstrom": 4.59, "film_atoms": 6, "film_atoms_near_the_least": 4, "near_means_within_angstrom": 0.35}}, "in_the_top_angstrom_of_a_cell_of_the_bare_face": "1 O and 1 Sr", "area_angstrom2": 90.1, "film_principal_strains": [0.0208, -0.0376], "angle_as_laid_between_film_shortest_in_plane_bond_and_face_shortest_repeat_degrees": 26.6, "k_mesh": [5, 2, 1], "electron_barrier_with_HSE06_edges_eV": 0.37, "ceramic_HSE06_gap_on_its_mesh_eV": 3.54, "barrier_range_over_the_middle_atoms_eV": 0.53, "barrier_definition": "The bulk's HSE06 conduction edge, lined up on the electrostatic potential at the slab's middle atoms, less the slab's r²SCAN+rVV10 Fermi level. The range is the span of those atoms' line-ups. That span is between single sites of a thin, relaxed slab, and isn't the mean's error. In 173 test designs the innermost atoms alone moved the mean by at most about 0.25 eV.", "bulk_HSE06_and_r2SCAN_edges_seconds_on_16_CPUs": 85, "crystals": ["Sr₂TiO₄ is indexed in I4/mmm, with a = 3.875 Å, c = 12.558 Å, as DFT relaxed it. It started from the Crystallography Open Database's entry 1517788, which PET-MAD relaxed first.", "AgMg is indexed in Pm-3m, with a = 3.288 Å, as DFT relaxed it. It started from the Crystallography Open Database's entry 1509456, which PET-MAD relaxed first."], "structure_relaxed_by_PET_MAD": {"cell_angstrom": [[3.875, 3.875, 0.0], [-11.625, 11.625, 0.0], [0.0, 0.0, 31.215]], "elements": ["O", "O", "O", "O", "O", "O", "Sr", "Sr", "Sr", "Sr", "Sr", "Sr", "Ti", "Ti", "Ti", "Ti", "Ti", "Ti", "O", "O", "O", "O", "O", "O", "O", "O", "O", "O", "O", "O", "Sr", "Sr", "Sr", "Sr", "Sr", "Sr", "O", "O", "O", "O", "O", "O", "O", "O", "O", "O", "O", "O", "Sr", "Sr", "Sr", "Sr", "Sr", "Sr", "Ti", "Ti", "Ti", "Ti", "Ti", "Ti", "O", "O", "O", "O", "O", "O", "O", "O", "O", "O", "O", "O", "Sr", "Sr", "Sr", "Sr", "Sr", "Sr", "O", "O", "O", "O", "O", "O", "Mg", "Mg", "Mg", "Mg", "Mg", "Mg", "Ag", "Ag", "Ag", "Ag", "Ag", "Ag", "Mg", "Mg", "Mg", "Mg", "Mg", "Mg", "Ag", "Ag", "Ag", "Ag", "Ag", "Ag", "Mg", "Mg", "Mg", "Mg", "Mg", "Mg", "Ag", "Ag", "Ag", "Ag", "Ag", "Ag", "Mg", "Mg", "Mg", "Mg", "Mg", "Mg", "Ag", "Ag", "Ag", "Ag", "Ag", "Ag"], "positions_angstrom": [[-7.748, 7.753, 5.5], [-7.748, 11.628, 5.5], [-3.874, 3.878, 5.5], [-3.874, 7.753, 5.5], [0.001, 0.003, 5.5], [0.001, 3.878, 5.5], [-5.816, 9.684, 5.659], [-5.816, 13.558, 5.659], [-1.941, 5.809, 5.659], [-1.941, 9.684, 5.659], [1.934, 1.934, 5.659], [1.934, 5.809, 5.659], [-3.876, 11.623, 7.447], [-7.751, 11.623, 7.447], [-0.001, 7.748, 7.447], [-3.876, 7.748, 7.447], [-7.751, 15.498, 7.447], [-0.001, 3.873, 7.447], [-5.814, 7.747, 7.456], [-5.814, 11.622, 7.456], [-1.939, 3.872, 7.456], [-1.939, 7.747, 7.456], [-9.689, 11.622, 7.456], [1.936, 3.872, 7.456], [-7.754, 9.686, 7.457], [-7.754, 13.561, 7.457], [-3.879, 5.811, 7.457], [-3.879, 9.686, 7.457], [-0.004, 1.936, 7.457], [-0.004, 5.811, 7.457], [-5.812, 9.687, 9.307], [-9.687, 9.687, 9.307], [-1.938, 5.812, 9.307], [-5.812, 5.812, 9.307], [1.938, 1.938, 9.307], [-1.938, 1.938, 9.307], [-7.75, 7.75, 9.466], [-7.75, 11.625, 9.466], [-3.875, 3.875, 9.466], [-3.875, 7.75, 9.466], [0.0, 0.0, 9.466], [-0.0, 3.875, 9.466], [-5.861, 9.717, 11.844], [-9.695, 9.682, 11.869], [-1.871, 5.772, 11.767], [-5.874, 5.847, 11.768], [1.954, 1.932, 11.868], [-1.883, 1.902, 11.843], [-7.748, 7.724, 11.936], [-7.759, 11.622, 11.959], [-3.878, 3.884, 11.912], [-3.868, 7.738, 11.912], [0.01, 0.003, 11.958], [-0.003, 3.9, 11.934], [-5.824, 9.66, 13.772], [-9.687, 9.662, 13.812], [-1.935, 5.825, 13.769], [-5.814, 5.798, 13.767], [1.938, 1.96, 13.81], [-1.925, 1.964, 13.772], [-7.766, 9.671, 13.86], [-7.746, 13.56, 13.852], [-3.872, 5.81, 13.694], [-3.909, 9.669, 13.814], [0.024, 1.948, 13.859], [0.04, 5.827, 13.812], [-5.829, 7.755, 13.783], [-5.827, 11.608, 13.866], [-1.913, 3.866, 13.782], [-1.934, 7.748, 13.705], [-9.682, 11.622, 13.875], [1.96, 3.886, 13.862], [-3.839, 11.523, 15.621], [-7.772, 11.607, 15.614], [-0.023, 7.817, 15.596], [-3.854, 7.684, 15.593], [3.904, 3.888, 15.612], [-0.029, 3.972, 15.616], [-5.854, 9.607, 15.906], [-9.713, 9.641, 15.912], [-1.972, 5.837, 15.662], [-5.773, 5.785, 15.663], [-9.653, 13.61, 15.909], [-1.89, 2.007, 15.9], [-5.846, 13.419, 17.891], [-13.766, 25.11, 17.874], [-9.648, 13.702, 17.891], [-12.098, 18.887, 18.967], [-9.477, 17.501, 17.865], [-14.975, 19.877, 18.959], [-7.511, 15.576, 18.891], [-4.108, 15.432, 18.892], [-11.529, 15.758, 18.838], [-13.016, 21.811, 18.448], [-10.218, 20.864, 18.43], [-15.612, 22.977, 18.856], [-5.813, 15.513, 21.091], [-6.203, 11.174, 20.944], [-9.324, 15.957, 20.92], [-11.626, 21.328, 20.939], [-12.351, 16.803, 21.165], [-14.8, 21.922, 21.182], [-7.752, 13.574, 20.96], [-4.327, 13.165, 20.982], [-7.334, 17.843, 20.985], [-13.546, 19.374, 21.252], [-10.259, 18.636, 20.984], [-13.061, 24.0, 20.868], [-6.139, 13.238, 23.39], [-14.534, 24.217, 23.39], [-9.368, 13.884, 23.39], [-11.951, 19.051, 23.39], [-8.722, 18.405, 23.39], [-15.18, 19.697, 23.39], [-7.43, 15.822, 23.39], [-4.201, 15.176, 23.39], [-10.66, 16.468, 23.39], [-13.243, 21.634, 23.39], [-10.014, 20.988, 23.39], [-16.472, 22.28, 23.39], [-5.816, 15.499, 25.715], [-6.462, 10.978, 25.715], [-9.045, 16.145, 25.715], [-11.628, 21.311, 25.715], [-12.274, 16.79, 25.715], [-14.857, 21.957, 25.715], [-7.753, 13.561, 25.715], [-4.524, 12.916, 25.715], [-7.108, 18.082, 25.715], [-13.566, 19.374, 25.715], [-10.337, 18.728, 25.715], [-12.92, 23.894, 25.715]]}, "structure_relaxed_by_DFT": {"cell_angstrom": [[3.875, 3.875, 0.0], [-11.625, 11.625, 0.0], [0.0, 0.0, 31.215]], "elements": ["O", "O", "O", "O", "O", "O", "Sr", "Sr", "Sr", "Sr", "Sr", "Sr", "Ti", "Ti", "Ti", "Ti", "Ti", "Ti", "O", "O", "O", "O", "O", "O", "O", "O", "O", "O", "O", "O", "Sr", "Sr", "Sr", "Sr", "Sr", "Sr", "O", "O", "O", "O", "O", "O", "O", "O", "O", "O", "O", "O", "Sr", "Sr", "Sr", "Sr", "Sr", "Sr", "Ti", "Ti", "Ti", "Ti", "Ti", "Ti", "O", "O", "O", "O", "O", "O", "O", "O", "O", "O", "O", "O", "Sr", "Sr", "Sr", "Sr", "Sr", "Sr", "O", "O", "O", "O", "O", "O", "Mg", "Mg", "Mg", "Mg", "Mg", "Mg", "Ag", "Ag", "Ag", "Ag", "Ag", "Ag", "Mg", "Mg", "Mg", "Mg", "Mg", "Mg", "Ag", "Ag", "Ag", "Ag", "Ag", "Ag", "Mg", "Mg", "Mg", "Mg", "Mg", "Mg", "Ag", "Ag", "Ag", "Ag", "Ag", "Ag", "Mg", "Mg", "Mg", "Mg", "Mg", "Mg", "Ag", "Ag", "Ag", "Ag", "Ag", "Ag"], "positions_angstrom": [[-7.748, 7.753, 5.5], [-7.748, 11.628, 5.5], [-3.874, 3.878, 5.5], [-3.874, 7.753, 5.5], [0.001, 0.003, 5.5], [0.001, 3.878, 5.5], [-5.816, 9.684, 5.659], [-5.816, 13.558, 5.659], [-1.941, 5.809, 5.659], [-1.941, 9.684, 5.659], [1.934, 1.934, 5.659], [1.934, 5.809, 5.659], [-3.876, 11.623, 7.447], [-7.751, 11.623, 7.447], [-0.001, 7.748, 7.447], [-3.876, 7.748, 7.447], [-7.751, 15.498, 7.447], [-0.001, 3.873, 7.447], [-5.814, 7.747, 7.456], [-5.814, 11.622, 7.456], [-1.939, 3.872, 7.456], [-1.939, 7.747, 7.456], [-9.689, 11.622, 7.456], [1.936, 3.872, 7.456], [-7.754, 9.686, 7.457], [-7.754, 13.561, 7.457], [-3.879, 5.811, 7.457], [-3.879, 9.686, 7.457], [-0.004, 1.936, 7.457], [-0.004, 5.811, 7.457], [-5.812, 9.687, 9.307], [-9.687, 9.687, 9.307], [-1.938, 5.812, 9.307], [-5.812, 5.812, 9.307], [1.938, 1.938, 9.307], [-1.938, 1.938, 9.307], [-7.75, 7.75, 9.466], [-7.75, 11.625, 9.466], [-3.875, 3.875, 9.466], [-3.875, 7.75, 9.466], [0.0, 0.0, 9.466], [0.0, 3.875, 9.466], [-5.873, 9.723, 11.806], [-9.697, 9.691, 11.834], [-1.87, 5.764, 11.723], [-5.881, 5.86, 11.72], [1.946, 1.935, 11.834], [-1.883, 1.905, 11.808], [-7.754, 7.73, 11.927], [-7.762, 11.622, 11.953], [-3.873, 3.878, 11.901], [-3.879, 7.743, 11.9], [0.01, 0.003, 11.953], [-0.0, 3.896, 11.928], [-5.822, 9.658, 13.746], [-9.689, 9.663, 13.792], [-1.94, 5.828, 13.733], [-5.814, 5.795, 13.726], [1.937, 1.962, 13.791], [-1.93, 1.966, 13.749], [-7.771, 9.674, 13.835], [-7.751, 13.563, 13.814], [-3.877, 5.812, 13.65], [-3.913, 9.67, 13.768], [0.018, 1.952, 13.832], [0.034, 5.83, 13.775], [-5.833, 7.757, 13.746], [-5.831, 11.612, 13.831], [-1.921, 3.868, 13.751], [-1.94, 7.749, 13.65], [-9.689, 11.626, 13.852], [1.952, 3.889, 13.83], [-3.835, 11.516, 15.592], [-7.773, 11.606, 15.588], [-0.029, 7.823, 15.574], [-3.855, 7.678, 15.574], [3.896, 3.895, 15.588], [-0.04, 3.981, 15.591], [-5.847, 9.622, 15.863], [-9.733, 9.638, 15.869], [-1.982, 5.848, 15.61], [-5.779, 5.778, 15.603], [-9.646, 13.615, 15.871], [-1.901, 1.999, 15.862], [-5.866, 13.401, 17.875], [-13.752, 25.128, 17.854], [-9.634, 13.729, 17.877], [-12.118, 18.873, 18.941], [-9.497, 17.498, 17.854], [-14.994, 19.894, 18.939], [-7.477, 15.596, 18.867], [-4.146, 15.408, 18.865], [-11.529, 15.733, 18.828], [-13.023, 21.828, 18.564], [-10.232, 20.834, 18.528], [-15.607, 23.032, 18.833], [-5.808, 15.517, 21.085], [-6.213, 11.154, 20.901], [-9.299, 15.954, 20.895], [-11.623, 21.315, 20.974], [-12.331, 16.824, 21.148], [-14.806, 21.925, 21.152], [-7.731, 13.565, 20.912], [-4.342, 13.151, 21.01], [-7.315, 17.852, 20.998], [-13.563, 19.378, 21.227], [-10.215, 18.64, 20.934], [-13.047, 23.979, 20.926], [-6.138, 13.238, 23.364], [-14.534, 24.217, 23.364], [-9.367, 13.884, 23.364], [-11.95, 19.051, 23.364], [-8.721, 18.405, 23.364], [-15.18, 19.697, 23.364], [-7.43, 15.822, 23.364], [-4.201, 15.176, 23.364], [-10.659, 16.468, 23.364], [-13.242, 21.634, 23.364], [-10.013, 20.988, 23.364], [-16.471, 22.28, 23.364], [-5.815, 15.499, 25.688], [-6.461, 10.978, 25.688], [-9.044, 16.145, 25.688], [-11.628, 21.311, 25.688], [-12.273, 16.79, 25.688], [-14.857, 21.957, 25.688], [-7.753, 13.561, 25.688], [-4.524, 12.916, 25.688], [-7.107, 18.082, 25.688], [-13.565, 19.374, 25.688], [-10.336, 18.728, 25.688], [-12.919, 23.894, 25.688]]}, "notes_on_the_results": {"warnings": ["The first layer's atoms have moved sideways against one another by 0.7 Å in rms, so that layer has turned or rearranged under the rest of the film, and the results are for that structure. In PET-MAD this placing takes 0.87 J/m² to part, against a median of 0.80 for all 16."]}, "run_times": ["search of a film's placings with PET-MAD (132 atoms): 120 s on 16 vCPUs (AMD EPYC).", "r²SCAN+rVV10 relaxation of a slab, 5 runs (48 to 132 atoms): 65 to 813 s each on 16 vCPUs (AMD EPYC, Intel Xeon).", "r²SCAN+rVV10 levels of a slab (132 atoms): 155 s on 16 vCPUs (Intel Xeon)."]}